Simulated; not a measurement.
{"formula": "Ru2SbAs3", "space_group": "Pm", "property": "large polarons", "method": {"name": "r²SCAN, by Fröhlich's model and Feynman's solution of it, from the band masses, the Born charges and the vibrations at Γ", "program": "dft", "known_error": "In our tests on six simple semiconductors and halides, the electrons' coupling lay within 20% of the value that follows from measurements in five (listed by Devreese, arXiv:cond-mat/0004497) and was half of it in CuCl (whose measured phonon we took from memory), and holes, edges of d or f bands and compounds of Pb, Bi or Po weren't tested."}, "notes": ["Spin–orbit coupling is left out. Where an edge is made of the levels of Sb or As, other than s levels, it can change that carrier's mass severalfold, and the other values change with the mass.", "Masses are in electron masses, at the polar phonons' energy from each band edge, and α is the Fröhlich coupling. The model leaves out short-range forces, which can trap a carrier whatever its α.", "Here k is in the reciprocal vectors of the cell that is given."], "caution": "Some of these results are doubtful; see the notes after them.", "structure": {"cell": {"a": 5.574, "b": 3.062, "c": 6.343, "beta": 91.31}, "sites": [["Ru", "1a", 0, 0, 0], ["Ru", "1b", 0.4808, 0.5, 0.5174], ["Sb", "1a", 0.8241, 0, 0.3741], ["As", "1a", 0.1773, 0, 0.6515], ["As", "1b", 0.3205, 0.5, 0.1421], ["As", "1b", 0.6666, 0.5, 0.8766]], "relaxed_in": "r²SCAN", "starting_structure": "a calculated one from the Open Quantum Materials Database"}, "values": {"electron_frohlich_coupling": 0.345, "electron_polaron_binding_meV": 11, "electron_polaron_mass_m_e": 0.78, "hole_frohlich_coupling": null, "hole_polaron_binding_meV": null, "hole_polaron_mass_m_e": null, "mean_longitudinal_polar_phonon_meV": 32}, "ground_state": {"method": "r²SCAN", "program": "dft", "energy_above_hull_meV_per_atom": 41, "magnetic_order": "none"}, "notes_on_the_results": {"notes": ["ε∞ is 20.89 and ε₀ is 34.0, and 1/ε∞ − 1/ε₀, as a mean over directions, is 0.0188. The longitudinal polar modes that screen most lie between 22 and 39 meV.", "Electrons, at a point near k = (0, 0.25, 0): the conductivity mass is 0.73, and α uses ⟨√m⟩² = 0.83. Summed over the polar modes, α is 0.34, and with a mean phonon of 32 meV the length √(ħ/2mω) is 12.0 Å. The polaron is bound by 11.0 meV, and its mass is 0.78. With the band's anisotropy, the coupling is taken to add to the polaron's mass as α = 0.41 would in a round band. By direction and band, the masses run from about 0.43 to 2.6 or more, so one mass stands for them only roughly.", "Holes, at the zone-boundary point k = (0.5, 0.5, −0.5): the conductivity mass is 0.54, and α uses ⟨√m⟩² = 0.55. Summed over the polar modes, α is 0.29, and with a mean phonon of 32 meV the length √(ħ/2mω) is 14.8 Å. The polaron is bound by 9.4 meV, and its mass is 0.57. None of these numbers for the holes counts as a value, since in r²SCAN another valley at a point near k = (0.5, 0.15, −0.5), or a flat stretch of the band, lies within 0.05 eV of their edge, and the model leaves that out.", "With so narrow a calculated gap, ε∞ and a light band's mass can be far off, and the polarons' values with them.", "The remaining notes are on the crystal's structure and ground state.", "In r²SCAN, a gap as narrow as this crystal's is often half the real one, or less."]}, "run_times": {"this_property": ["r²SCAN DFPT Γ-point phonons, permittivity and Born charges with their ground state (6 atoms, 336 k-points, further k-points of its own for the field's response): 33 s on 16 vCPUs (AMD EPYC).", "r²SCAN single point with band energies, 8 runs (6 atoms, 210 k-points): from 14 s (bands at 29 k-points) to 45 s (bands at 196 k-points) on 4 vCPUs (Intel Xeon), summing to 2.9 min.", "Together these used 20 vCPU-minutes."]}}